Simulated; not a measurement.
{"formula": "PbNpBO6", "space_group": "C2", "property": "relaxed structure and formation energy", "method": {"name": "r²SCAN", "program": "dft", "known_error": "On compounds of Pa to Cm in our tests, with or without rVV10, it missed over 50 measured formation enthalpies by 0.07 to 0.08 eV per atom and 147 volumes by 2.2% on average."}, "notes": ["A learned potential took the relaxation's first steps, and DFT finished it. No distortion of lower symmetry was looked for, except any that an order of spins or orbitals brings, so the crystal may be unstable against one.", "The values with spin–orbit coupling rest on a further run, with no atom moved. All the others leave it out. With Pa to Cm we haven't tested the coupling's effect on the formation energy against measurement, and it can differ much between functionals and between programs.", "The hull is built from a list of measured and predicted phases of these elements, in the same method. Most of those were relaxed by a learned potential and then loosely by DFT, which in a few left the potential's cell as it was.", "In our tests the cohesive energies of Th to Cm missed by up to 1 eV per atom.", "Without spin–orbit coupling, which lowers free atoms of Tl, Pb, Bi and Po, the cohesive energy is too high.", "A label such as O1 counts that element's sites, in the structure's order.", "Our list of phases has no other structure of this formula, so none was compared.", "Neptunium has no stable isotope, so this crystal is radioactive.", "Where empty 5f levels set the gap, that in r²SCAN can be far narrower than a hybrid functional's, and we haven't tested it against measurement.", "With spin–orbit coupling a gap in r²SCAN is usually too narrow, so it needn't be nearer the real one than the gap without."], "values": {"formation_energy_eV_per_atom": -2.269, "energy_above_hull_meV_per_atom": 126, "cohesive_energy_eV_per_atom": 5.65, "band_gap_eV": 0.79, "gap_is_direct": false, "least_direct_gap_eV": 0.86, "density_g_per_cm3": 7.55, "volume_Å3_per_atom": 13.47, "magnetic_order": "none", "formation_energy_with_spin_orbit_eV_per_atom": -2.261, "band_gap_with_spin_orbit_eV": 0.64, "least_direct_gap_with_spin_orbit_eV": 0.7, "dimensions_of_bonding": 3, "is_polar": true, "nearest_neighbours_Å": {"B–O": 1.47, "Np–O": 1.8, "Pb–O": 2.46}, "neighbours": {"Pb": "6 O (2 at 2.46, 2 at 2.55 and 2 at 2.86 Å) [2 more O at 3.09 Å]", "Np": "6 O (2 at 1.80, 2 at 2.16 and 2 at 2.17 Å, the nearest two 172° apart)", "B": "4 O (2 at 1.47 and 2 at 1.50 Å)", "O1": "1 B at 1.50 Å, 1 Np at 2.16 Å and 1 Pb at 2.55 Å", "O2": "1 B at 1.47 Å, 1 Np at 2.17 Å and 1 Pb at 2.46 Å", "O3": "1 Np at 1.80 Å and 1 Pb at 2.86 Å"}, "shortest_distances_of_other_pairs_Å": {"Pb–Np": 3.81}, "lowest_mixture_of_other_formulas": [{"formula": "PbNpO4", "space_group": "Pbcm", "share_of_atoms": 0.5, "formation_energy_eV_per_atom": -2.509, "structure_is_by_analogy": true}, {"formula": "PbB4O7", "space_group": "Pmn2_1", "share_of_atoms": 0.333, "formation_energy_eV_per_atom": -2.424, "structure_is_from": "the Materials Project"}, {"formula": "NpO3", "space_group": "I4/mcm", "share_of_atoms": 0.111, "formation_energy_eV_per_atom": -2.971, "structure_is_by_analogy": true}, {"formula": "O2", "space_group": "C2/m", "share_of_atoms": 0.056, "formation_energy_eV_per_atom": -0.028, "structure_is_from": "the Materials Project"}], "energy_above_that_mixture_meV_per_atom": 126}, "structure": {"cell": {"a": 4.588, "b": 10.101, "c": 5.264, "beta": 96.22}, "sites": [["Pb", "2a", 0, 0, 0], ["Np", "2b", 0, 0.7274, 0.5], ["B", "2b", 0, 0.4552, 0.5], ["O", "4c", 0.1524, 0.5477, 0.3358], ["O", "4c", 0.2226, 0.3754, 0.6513], ["O", "4c", 0.2358, 0.7393, 0.7951]], "relaxed_in": "r²SCAN", "before_relaxation": {"source": "a calculated one from the Alexandria database", "space_group": "C2", "cell": {"a": 4.656, "b": 10.108, "c": 5.358, "beta": 95.66}, "sites": [["Pb", "2a", 0, 0, 0], ["Np", "2b", 0, 0.727, 0.5], ["B", "2b", 0, 0.4547, 0.5], ["O", "4c", 0.1537, 0.5478, 0.3374], ["O", "4c", 0.2219, 0.3752, 0.6487], ["O", "4c", 0.2362, 0.7381, 0.7945]]}}, "notes_on_the_results": {"notes": ["Through its 6 O, Pb shares corners with 6 Np and 4 B. Through its 6 O, Np shares an edge with 1 B, and corners with 6 Pb and 2 B. Through its 4 O, B shares an edge with 1 Np, and corners with 4 Pb and 2 Np.", "The formation energy is relative to fcc Pb, α-Np, α-rhombohedral B and O₂ molecules.", "No moments survive from a start with parallel spins.", "The band gap is indirect, from the zone-boundary point k = (0, 0, 0.5) to a point near k = (0.33, 0, 0.11). The least direct gap lies at the zone-boundary point k = (0, 0, 0.5). Here k is in the reciprocal axes of the conventional cell.", "Spin–orbit coupling changes the gap by at most a third, and on average narrows the direct gaps by under a third of the least one, so the bands are taken not to be inverted by it."]}, "run_times": {"relaxation_and_ground_state": ["The learned potential PET-OMat, first guess at the structure, which DFT may not use (9 atoms): 8 s on 4 vCPUs (Intel Xeon).", "r²SCAN single point, 4 runs (9 atoms): from 16 s (108 k-points) to 49 s (81 k-points, spin-polarised) on 4 vCPUs, summing to 2.1 min.", "r²SCAN single point (9 atoms, 81 k-points, spin-polarised): 24 s on 16 vCPUs (Intel Xeon).", "r²SCAN relaxation (9 atoms, 160 k-points, 8 steps): 23 s on 16 vCPUs (Intel Xeon).", "r²SCAN single point with band energies (9 atoms, 200 k-points, bands at 296 k-points): 20 s on 16 vCPUs (Intel Xeon).", "r²SCAN single point with band energies (9 atoms, 200 k-points, bands at 30 k-points): 24 s on 4 vCPUs (Intel Xeon).", "r²SCAN+SOC single point with band energies, 2 runs (9 atoms, 108 k-points): 21 s (bands at 13 k-points) and 52 s (with a search for the band edges over many further k-points) on 16 vCPUs (Intel Xeon).", "Together these used 48 vCPU-minutes."]}}